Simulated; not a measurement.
{"formula": "HoBr2Cl", "space_group": "C2/m", "property": "effective masses", "method": {"name": "r²SCAN+rVV10 without spin–orbit coupling or phonons, as the bare bands' conductivity masses, averaged over each edge's carriers at 300 K", "program": "Our DFT code and BoltzTraP2 26.3.1", "known_error": "We have no test with 4f electrons in the core, and in our tests against HSE06 with spin–orbit coupling, r²SCAN's mean masses were 8% off for the electrons of 12 semiconductors and 13% off for the holes of nine, which were mostly too light."}, "notes": ["The layers lie in the ab plane.", "A carrier's mass is the harmonic mean over directions.", "The distance to the next band is the least at one k-point, among the states within 0.1 eV of the edge.", "Real 4f levels, which are left out, can lie within the gap, and then take the place of a band edge.", "Coordinates of k are in the reciprocal axes of the conventional cell.", "The remaining notes are on the crystal's structure and ground state.", "Ho is calculated as trivalent, with its 4f electrons held in the core, so their moment and levels are left out. Its PAW file is pslibrary's, regenerated with an added f projector that was set by agreement with VASP.", "The gap in r²SCAN+rVV10 is usually too narrow, but the 4f levels that are left out, above all Pr's and Tb's, can really lie inside a wide gap, and make the real one narrower still."], "values": {"electron_mass_mₑ": 1.3, "electron_masses_by_direction_mₑ": {"at 15° from a": 0.99, "along b": 1.4, "at 15° from the normal to the ab plane": 1.7}, "electron_mass_within_layers_mₑ": 1.2, "electron_density_of_states_mass_mₑ": 2.6, "effective_density_of_conduction_states_at_300_K_per_cm3": 1e+20, "conduction_bottom_at": "zone-boundary point k = (0.5, 0.5, −0.5)", "distance_to_the_next_conduction_band_eV": 0.06, "hole_mass_mₑ": 1.8, "hole_masses_by_direction_mₑ": {"along [101]": 0.82, "at 3° from [10−1]": 4.0, "along b": 4.5}, "hole_mass_within_layers_mₑ": 2.4, "hole_density_of_states_mass_mₑ": 2.1, "effective_density_of_valence_states_at_300_K_per_cm3": 7.8e+19, "valence_top_at": "zone-boundary point k = (0, 1, 0)", "distance_to_the_next_valence_band_eV": 0.18}, "structure": {"cell": {"a": 7.044, "b": 11.827, "c": 6.691, "beta": 109.9}, "sites": [["Ho", "4g", 0, 0.165, 0], ["Br", "8j", 0.2445, 0.1718, 0.7509], ["Cl", "4i", 0.2093, 0, 0.2359]], "relaxed_in": "r²SCAN+rVV10", "starting_structure": "a calculated one, made by putting other elements into a structure from the Materials Project or the Crystallography Open Database and relaxing it with the learned potential PET-OMat"}, "ground_state": {"method": "r²SCAN+rVV10", "program": "our DFT code", "energy_above_hull_meV_per_atom": 7, "magnetic_order_without_4f_moments": "none"}, "run_times": {"this_property": ["Our DFT code, r²SCAN+rVV10 single point with band energies, 5 runs (8 atoms, 36 k-points): from 6 s (bands at 320 k-points) to 19 s (bands at 284 k-points) on 16 vCPUs, summing to 63 s.", "BoltzTraP2, band interpolation and Boltzmann transport (8 atoms, 7 bands, 577 irreducible k-points): 7 s on 4 vCPUs (Intel Xeon).", "Together these used 17 vCPU-minutes."]}}